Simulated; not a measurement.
{"formula": "LiLa4CuO8", "space_group": "Cmmm", "property": "lattice thermal conductivity", "of": {"temperature_K": 600}, "method": {"name": "the phonons' Boltzmann equation with three-phonon, four-phonon and isotope scattering, and wave-like tunnelling between branches, on forces from r²SCAN", "program": "The DFT code, phono3py 4.13 and FourPhonon 1.3, with our own scripts for the force constants", "known_error": "In our tests near 300 K, some in PBEsol, crystals that were too anharmonic for this method or had imaginary modes came out at 0.3 to 4 times the measured value."}, "notes": ["An element's sites are numbered in the order in which the structure lists them.", "Wavevectors q are in the reciprocal axes of the conventional cell. After ≡ comes the shortest equivalent one.", "The remaining notes are on the crystal's structure and ground state.", "In our tests on oxides and fluorides of Cu or Ag that is beyond divalent, the gap in r²SCAN was typically 45 to 65% narrower than HSE06's, which may itself be too wide."], "caution": "Some of these results are doubtful; see the notes after them.", "structure": {"cell": {"a": 5.267, "b": 13.195, "c": 5.259}, "sites": [["Li", "2a", 0, 0, 0], ["La", "4i", 0, 0.3609, 0], ["La", "4j", 0, 0.1377, 0.5], ["Cu", "2c", 0.5, 0, 0.5], ["O", "4i", 0, 0.1785, 0], ["O", "4j", 0, 0.3149, 0.5], ["O", "8o", 0.2578, 0, 0.2561]], "relaxed_in": "r²SCAN", "starting_structure": "a measured one from the Crystallography Open Database"}, "values": {"conductivity_W_per_m_K": null}, "ground_state": {"method": "r²SCAN", "program": "dft", "energy_above_hull_meV_per_atom": 0, "magnetic_order": "none"}, "notes_on_the_results": {"notes": ["The conductivity isn't settled, since at 600 K the calculated widths of its phonons are on average 28.3% of their frequencies, counting none as over 100%, and we trust this perturbation theory only up to 8%. Without four-phonon scattering, whose calculated rates are unsure once they are so high, the mean width would be 8.0%. The fitted force constants give no imaginary phonon.", "The solution itself came to 1.22 W/(m K), as a mean over directions. That and the figures below may be far off, and count as no values. In our tests, crystals that were too anharmonic mostly came out at 0.4 to 0.9 times their measured conductivities, but CuI at 4 times. The force constants were fitted to the forces in 100 randomly displaced supercells, with Born charges found by perturbation theory with r²SCAN.", "By direction, the solution came to 1.16 W/(m K) along a, 1.32 along b and 1.17 along c.", "The heat capacity is 3.01 MJ/(m³ K). In displacements as large as classical thermal motion's, the cubic forces are 20% of the harmonic ones. The strongest bonds set that figure, which says little of a loosely held atom. Over all the modes, most of which carry little heat, the phonons' widths are on average 28.3% of their frequencies, and would be 8.0% without four-phonon scattering. Four-phonon collisions make 45% of the scattering of those that carry the heat.", "Half of the heat is carried by phonons below 209 cm⁻¹, and nine tenths below 537, in a spectrum that reaches 741. Half is carried by free paths of over 0.51 nm, in modes that hold 6.0% of the heat capacity. Half is carried by phonons that are faster than 2.7 km/s, and half by those that live longer than 0.22 ps. These medians follow whichever modes still carry the heat, so more scattering can raise them.", "By frequency, in steps of 100 cm⁻¹ from zero, the shares of the heat are 36, 12, 13, 16, 11, 4 and 6%, with 3% above 700. By branch, counted from the lowest at each wavevector, the first 6 carry 12, 16, 3, 3, 1 and 1%, and the other 36 together 63%.", "These are the 8 modes with the largest shares of the heat on this mesh of 486 wavevectors, each with its number of equivalent wavevectors, its frequency, speed and lifetime, and their joint share: branch 1 at q = (1/9, 0, 0), ×2, 23 cm⁻¹, 3.3 km/s, 14 ps, 4.5%; branch 2 at q = (0, 0, 1/9), ×2, 27 cm⁻¹, 3.7 km/s, 7.8 ps, 3.3%; branch 2 at q = (0, 1/3, 1/9), ×4, 37 cm⁻¹, 3.2 km/s, 4.2 ps, 2.6%; branch 2 at q = (0, 1/3, 0), ×2, 26 cm⁻¹, 2.9 km/s, 6.3 ps, 2.1%; branch 2 at q = (1/9, 0, 0), ×2, 27 cm⁻¹, 3.7 km/s, 3.0 ps, 1.3%; branch 2 at q = (1/9, 1/3, 0), ×4, 36 cm⁻¹, 3.1 km/s, 2.2 ps, 1.3%; branch 3 at q = (0, 1/3, 0), ×2, 54 cm⁻¹, 6.2 km/s, 0.65 ps, 1.0%; branch 2 at q = (1/9, 1/3, 1/9), ×8, 45 cm⁻¹, 3.2 km/s, 0.86 ps, 0.9%. The modes nearest Γ also stand for the longer waves that the mesh misses, so their shares, and those of the lowest frequencies, depend on the mesh. The four-phonon rates are sampled at random, so the lifetime and share of a mode that is scattered mostly that way can be far off.", "It would be 64% higher without four-phonon scattering, the same with one isotope of each element, and the same by relaxation times, which treat every collision as resisting the flow. Tunnelling between modes gives 58% of it, or 0.70 W/(m K), which is left out of the shares of the heat above. Our own correction for the longest sound waves, which phono3py's mesh samples poorly, gives 4% of the conductivity. In grains of 100 nm, whose walls scatter every phonon, it is 1.19 W/(m K), or 98% as much. That includes 0.70 W/(m K) of tunnelling, which was calculated again with the walls' scattering added to the modes' widths. Of the heat in those grains, tunnelling aside, half is carried below 221 cm⁻¹ and nine tenths below 564, and the lowest three branches carry 28%. With tunnelling, the conductivity within such a grain is 1.13 W/(m K) along a, 1.31 along b and 1.14 along c. Tunnelling isn't calculated again for the mean values without four-phonon scattering and with one isotope of each element, but is held at 0.70 W/(m K).", "By the fitted force constants, the lowest optical mode at Γ is 37 cm⁻¹, moving the atoms mostly along c, with 75% of its kinetic energy on O (42% on O2 and 22% on O1) and 25% on La (16% on La1); and the lowest mode of the waves that double the cell, at the zone-boundary point q = (1, 0, 0) ≡ (0, 1, 0), is 48 cm⁻¹, moving the atoms mostly along a, with 75% of its kinetic energy on O (52% on O2 and 12% on O1) and 25% on La (18% on La1). Under 40 cm⁻¹ the fit can be off by tens of cm⁻¹, and can hide a weak instability. A mode can be low because its atoms are heavy, so these shares needn't show which atom is held most loosely.", "At 600 K its phonons are strongly damped. Heat then also shifts their frequencies, which is left out, and can change the value by a third or more.", "In its harmonic spectrum, by frozen waves, a mode at Γ or on the zone's boundary is too soft, beside the calculation's noise, to be sure of its frequency or that it's real.", "The remaining notes are on the crystal's structure and ground state.", "Learned potentials relaxed some other structures of this formula and put them higher, and DFT didn't calculate them, so one may still be lower."]}, "run_times": {"this_property": ["Drawing of randomly displaced supercells: 3 s on 4 vCPUs (Intel Xeon).", "r²SCAN single point, 100 runs: from 8 s (56 atoms, 2×2×2 k-mesh) to 30 s (70 atoms, 18 k-points) on 16 vCPUs (AMD EPYC), summing to 26 min.", "r²SCAN single point, 4 runs (42 atoms, 12 k-points): 19 to 25 s each on 4 vCPUs (AMD EPYC), summing to 84 s.", "r²SCAN DFPT permittivity and Born charges with their ground state (14 atoms, 120 k-points, further k-points of its own for the field's response): 33 s on 16 vCPUs (AMD EPYC).", "phono3py and FourPhonon, phonon Boltzmann transport with three-phonon scattering and randomly sampled four-phonon processes, after a fit of force constants to given forces (14 atoms, 486 three-phonon q-points): 3.8 min on 16 vCPUs (AMD EPYC).", "Together these used 8.2 vCPU-hours."]}}